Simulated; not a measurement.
{"formula": "SrLaMnNbO6", "space_group": "Pc", "property": "orbital make-up of the electronic states", "method": {"name": "r²SCAN+U (U = 1.7 eV on Mn), with Löwdin's projections of the states", "program": "our DFT code", "known_error": "In our tests on eleven compounds of Cr to Ni, VASP's U, which acts on other orbitals than our DFT code's, gave the d states 1 to 9 points more of the valence edge, in one made the lowest empty state another band's, and moved the d states' centre up by up to 0.4 eV and the anion's p down by up to 0.6 in the five where those were compared, while another choice of orbitals often changes a share by 10 to 60% of itself."}, "notes": ["Our DFT code projects the states on free atoms' orbitals, made orthogonal by Löwdin's method, and our own script averages over energy, so counts and shares are approximate.", "A shell's centre is the mean energy of the middle 80% of its filled states, over all its element's atoms, and its marks are the means around their 10% and 90% points. Its count includes its share of the bonds, so a formally empty shell has one too.", "What a shell has below the lowest energy that is counted, as in the 2s bands of N, O and F, is left out, so its count can be short.", "Energies are from the valence-band top, and states are counted down to −12 eV. A shell may have gaps between its marks, so its centre is a mean and needn't be a level. Weight in a distant band can pull a mark far out, and the centre too.", "The U lowers the filled states of the shell that it acts on and raises the empty ones, so these figures depend on its size.", "The shares of the highest filled and the lowest empty state are means over any states that are degenerate with them. Those within 0.3 eV can differ, since a flatter band nearby can outweigh that state.", "The rest of the states lies in shells that aren't named, such as most elements' outer s, or in no orbital, as between the atoms. Most metals' empty p shells aren't projected on, so their neighbours' counts and shares take in part of that weight.", "The empty d shell of Sr is projected on for the shares, and not for the counts.", "The d shells of Sr and La are wide enough to take in part of the neighbours' states, so their weight in the filled states can be too high.", "The f shell of La is empty in the free atom, so its count is mixed in from other states, and its weight in the filled states depends much on the projection.", "r²SCAN puts the empty f levels of La too low, so their share of the lowest empty states can be too high.", "The remaining notes are on the crystal's structure and ground state.", "In our tests on oxides of divalent Mn or Ni, the gap in r²SCAN with a U was mostly too narrow, by up to 1.8 eV.", "r²SCAN+U can choose the wrong magnetic order, or give one to a crystal that really has none."], "structure": {"cell": {"a": 5.677, "b": 5.791, "c": 9.856, "beta": 125.14}, "sites": [["Sr", "2a", 0, 0.213, 0], ["La", "2a", 0.4795, 0.298, 0.4974], ["Mn", "2a", 0.2411, 0.2454, 0.7497], ["Nb", "2a", 0.7423, 0.2465, 0.2502], ["O", "2a", 0.0763, 0.0562, 0.2983], ["O", "2a", 0.4302, 0.4509, 0.2134], ["O", "2a", 0.5091, 0.0391, 0.7026], ["O", "2a", 0.5792, 0.2791, 0.0122], ["O", "2a", 0.8869, 0.2251, 0.4903], ["O", "2a", 0.994, 0.4798, 0.7977]], "relaxed_in": "r²SCAN+U (U = 1.7 eV on Mn)", "starting_structure": "a calculated one from the Materials Project"}, "values": {"filled_shells": {"La 5d": {"electrons_per_atom": 1.2, "centre_eV": -3.97, "lower_mark_eV": -5.5, "upper_mark_eV": -2.3}, "La 4f": {"electrons_per_atom": 0.2, "centre_eV": -2.98, "lower_mark_eV": -4.8, "upper_mark_eV": -1.7}, "Mn 3d": {"electrons_per_atom": 5.2, "centre_eV": -2.37, "lower_mark_eV": -4.9, "upper_mark_eV": -0.2}, "Nb 4d": {"electrons_per_atom": 2.5, "centre_eV": -4.86, "lower_mark_eV": -5.7, "upper_mark_eV": -3.1}, "O 2p": {"electrons_per_atom": 5.0, "centre_eV": -3.38, "lower_mark_eV": -5.3, "upper_mark_eV": -1.8}}, "shares_within_0.3_eV_of_the_valence_band_top_percent": {"Mn 3d": 52, "O 2p": 39, "Nb 4d": 3, "La 5d": 1, "the rest": 5}, "shares_within_0.3_eV_of_the_conduction_band_bottom_percent": {"Nb 4d": 59, "O 2p": 17, "La 5d": 6, "La 4f": 6, "Mn 3d": 5, "Sr 4d": 2, "the rest": 5}, "shares_of_the_highest_filled_state_percent": {"Mn 3d": 52, "O 2p": 41, "La 5d": 1, "Nb 4d": 1, "the rest": 5}, "shares_of_the_lowest_empty_state_percent": {"Nb 4d": 57, "O 2p": 15, "Mn 3d": 8, "La 4f": 7, "La 5d": 6, "Sr 4d": 2, "the rest": 5}}, "ground_state": {"method": "r²SCAN+U", "program": "our DFT code", "energy_above_hull_meV_per_atom": 0, "magnetic_order": "antiferromagnetic"}, "run_times": {"this_property": ["Our DFT code, r²SCAN+U single point with density of states, 2 runs (40 atoms, 45 k-points, 360-point k-mesh for the density of states, spin-polarised): 16 min each on 16 vCPUs (AMD EPYC).", "Of these, the runs added for the analysis of the shells (methods run: r²SCAN+U) used 4.2 vCPU-hours.", "Of these, the runs added for the analysis of the band edges (methods run: r²SCAN+U) used 4.3 vCPU-hours.", "A calculation may also rest on runs that weren't added for it."]}}